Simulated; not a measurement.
{"fragment": "Ti(N(CH3)2)Cl", "formula": "TiC2H6NCl", "face": "γ-TiAl(110)", "about": "Part of a network of reactions for the thermal atomic layer deposition of TiAl on itself. The slab was cut from the crystal at rev-vdW-DF2's lattice (a = 2.808, c = 4.064 Å), and is 8.4 Å thick, with its lowest 57% of atoms held and Al outermost. Its indices are those of the usual four-atom cell, whose a is √2 times that one. In rev-vdW-DF2 it had the lowest surface energy, by only 1 to 3%, of 8 endings of 5 low-index faces that aren't polar, each in its smallest cell, at chemical potentials midway between those of the film's equilibria with its two neighbouring solids. In rev-vdW-DF2's tests of this slab with Cl, CO and an adatom, a finer k-mesh than the energies' moved an energy of adsorption by up to 0.02 eV (1.3%), a wider cell (where the site was the same) by 0.02 eV (1.4%), and more held layers by 0.09 eV (6.0%), where the percentages are of those energies' mean size. The film is taken to be this form of the crystal, though it may grow in another, or be amorphous. The clean slab has no moment in rev-vdW-DF2, but r²SCAN+rVV10 has a magnetic state that is 5 meV an atom lower, which isn't used.", "method": "Plane-wave PAW DFT. rev-vdW-DF2 made the structures and vibrations, from starts that learned potentials proposed, and r²SCAN+rVV10, optB88-vdW and RPBE are single points on those structures. optB88-vdW is close kin to rev-vdW-DF2, so their agreement shows little, and RPBE has no dispersion, so it binds large fragments too weakly. A star marks what is adsorbed. Each fragment is alone in its cell on a clean face, where a film that grows is crowded and rough. Energies are electronic, with no zero-point energy unless they say so. The slab is Al48Ti36, with its lowest 48 atoms held, in a cell of 1.37 nm² by 25 Å, with a dipole correction. Its k-mesh is 2×2 shifted for structures and 3×3 for energies, which are extrapolated from a Gaussian smearing of 0.2 eV. Each energy had a search for lower electronic states. rev-vdW-DF2's also tested for a magnet, and the other methods have spin only where it found one. Free molecules and solids were relaxed in rev-vdW-DF2 too, in cells and meshes of their own, and each method has one cutoff for them and the slab. Atoms count as bonded within 1.22 times the sum of their covalent radii plus 0.1 Å, and hollows of different stacking aren't told apart. Wavenumbers are with the slab held still, so by the reduced mass the stretch of a bond to one of its atoms is too low, by up to about half where that atom is much the lighter.", "search": "The learned potential PET-MAD relaxed 112 starts, which were made by docking it at random sites. It then tried 96 changes to the lowest. Another learned potential relaxed 144 more starts. DFT relaxed 3 of the proposed structures.", "known_errors": ["Against 9 binding energies of H, O and small molecules on Ru, Rh and Ir, derived from measurements, the mean absolute error was 0.33 eV (29% of the mean size) in rev-vdW-DF2, 0.49 (43%) in r²SCAN+rVV10, 0.33 (29%) in optB88-vdW and 0.29 (25%) in RPBE. In rev-vdW-DF2, all of them were too strong. RPBE's error is mostly that of NH₃ and two alkanes, which it binds too weakly or not at all. In rev-vdW-DF2, 7 differences between them of over 0.2 eV (0.61 on average) were 25% off, and 100% had the right sign. So rev-vdW-DF2 missed our pass mark (0.2 eV and 25%, with differences under 50% off and 85% right in sign). Trends between faces are barely tested. No measured case had a halogen, a precursor or a large ligand, or was on Mo or a compound.", "In all 26 whole reactions that were checked against tabulated enthalpies (of metal halides, carbonyls and RuO₄), all four methods put the way from the gaseous precursor to the film too far uphill, by a mean 1.6 to 1.9 eV a molecule (47% to 57% of the mean size). Their spread doesn't show this error, and how it's shared among the steps is unknown.", "A random 75 early fragments were searched again, about three times as hard and from another seed. In rev-vdW-DF2 that found a state over 0.1 eV lower (3% of a mean formation energy) in 6 of them, by at most 0.8 eV. The larger ones among them had had about 50 to 65 starts on PET-MAD, where later ones have 112."], "formation_energy_eV": {"reaction": "Ti(solid) + 2 CH4(g) + NH3(g) + HCl(g) → Ti(N(CH3)2)Cl* + 3 H2(g)", "rev-vdW-DF2": -1.39, "r²SCAN+rVV10": -1.38, "optB88-vdW": -1.58, "RPBE": -0.23, "range": "1.35 eV, 118% of their mean size (0.20 eV without RPBE)", "signs": "agree"}, "in_rev-vdW-DF2": {"bonded": "Ti to 4 Al and 1 Ti; N to 1 Al; Cl to 1 Al", "bonds_to_the_slab_Å": {"Ti1–Ti(s)": [2.61], "Ti1–Al(s)": [2.77, 2.8, 2.85, 2.88], "N6–Al(s)": [2.0], "Cl11–Al(s)": [2.59]}, "own_bonds_Å": {"Ti1–N6": 2.09, "C2–N6": 1.48, "N6–C7": 1.48, "Ti1–Cl11": 2.33}, "bader_charge_e": -0.48, "bader_charges_e": {"Ti1": 1.03, "C2": 0.3, "N6": -1.36, "C7": 0.27, "Cl11": -0.74}, "work_function_eV": {"clean": 4.29, "with_it": 3.96}, "d_band_centre_of_the_bonded_atoms_when_clean_eV": 1.13, "moment_of_the_cell_μB": 0.46, "largest_move_of_a_slab_atom_Å": 0.19, "structure_Å": "Ti1 0.00 0.00 1.30; C2 2.59 -0.56 2.93; H3 3.33 -1.33 3.23; H4 3.12 0.23 2.39; H5 2.14 -0.14 3.84; N6 1.56 -1.17 2.07; C7 0.92 -2.30 2.78; H8 0.08 -2.71 2.19; H9 1.64 -3.12 2.95; H10 0.53 -1.97 3.76; Cl11 -1.47 1.32 2.55; Ti(s) -0.06 0.01 -1.31; Al(s) 2.08 -1.42 0.16; Al(s) -2.14 -1.39 0.02; Al(s) 2.02 1.43 -0.01; Al(s) -2.18 1.42 0.06"}, "doubts": ["Some of these results are doubtful; see the notes after them."], "notes_on_the_results": {"doubts": ["It has a moment, but r²SCAN+rVV10 would make the whole slab a magnet. So that method ran without spin, and its energy includes rev-vdW-DF2's change with spin, of -0.02 eV.", "It has a moment in RPBE that differs from rev-vdW-DF2's by over 2 μB, so that energy may include the slab's own magnetism."]}, "run_times": ["a search for a fragment's poses with the learned potential PET-MAD (95 atoms): 701 s on 16 vCPUs (AMD EPYC).", "relaxations with a learned potential, and not DFT (95 atoms): 20 s on one shared H100.", "rev-vdW-DF2 relaxation of a slab, 4 runs (84 to 95 atoms): 24 to 724 s each on 16 vCPUs (AMD EPYC, Intel Xeon).", "rev-vdW-DF2 single point on a slab, with a search for lower electronic states, 4 runs (84 to 95 atoms): 22 to 260 s each on 16 vCPUs (AMD EPYC).", "r²SCAN+rVV10 single point on a slab, with a search for lower electronic states, 2 runs (84 to 95 atoms): 85 to 138 s each on 16 vCPUs (AMD EPYC).", "optB88-vdW single point on a slab, with a search for lower electronic states, 2 runs (84 to 95 atoms): 35 to 349 s each on 16 vCPUs (AMD EPYC, Intel Xeon).", "RPBE single point on a slab, with a search for lower electronic states, 2 runs (84 to 95 atoms): 26 to 1,956 s each on 16 vCPUs (AMD EPYC, Intel Xeon).", "rev-vdW-DF2 force constants of an adsorbate by finite differences in the DFT code, 2 runs (95 atoms): 733 to 810 s each on 16 vCPUs (AMD EPYC)."]}